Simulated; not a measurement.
{"material": "amorphous Sb₃₀Ge₁₇Te₃₄Se₁₉", "nominal_atomic_percent": {"Ge": 17.0, "Sb": 30.0, "Se": 19.0, "Te": 34.0}, "how_its_cells_were_made": "A learned potential (a NEP) cooled 6 melts of about 100 atoms (starting temperature 1200 K) at 0.7 to 2.1 K/ps, under 0.3 GPa, and another, PET-MAD, annealed them. VASP, in r²SCAN+rVV10 without spin, then relaxed each glass's atoms and volume at 0 K. The melts were cooled under a load, which was chosen to bring six trial glasses near their measured densities. So fast a quench leaves more disorder than a real glass has, and the composition may really crystallise or unmix.", "cell": "Number 3 of 6. One cell's values scatter about the glass's.", "atoms_in_the_cell": {"Ge": 17, "Sb": 30, "Se": 19, "Te": 34}, "structure": {"method": "A learned potential's quench, last relaxed in r²SCAN+rVV10 by our DFT code.", "cubic_cell_side_angstrom": 14.826, "positions_angstrom": {"Ge": [[9.75, 9.09, 4.89], [4.41, 12.89, 10.09], [0.48, 4.24, 9.84], [0.11, 4.81, 0.55], [8.88, 0.9, 1.13], [4.35, 10.16, 12.91], [2.14, 13.98, 1.53], [12.9, 1.78, 12.07], [12.32, 10.06, 4.74], [6.56, 0.14, 1.54], [8.3, 9.7, 10.74], [5.7, 0.5, 3.8], [8.65, 7.73, 3.11], [3.26, 1.56, 9.48], [1.79, 1.25, 11.53], [3.15, 6.39, 13.83], [5.04, 13.28, 14.05]], "Sb": [[4.66, 11.55, 2.7], [0.99, 10.26, 1.44], [13.76, 11.81, 6.55], [1.88, 2.87, 14.76], [1.27, 3.22, 5.76], [11.83, 6.49, 12.59], [1.21, 8.52, 6.03], [14.19, 13.03, 9.4], [7.06, 7.14, 13.99], [6.04, 7.53, 7.54], [6.7, 1.03, 7.92], [2.21, 6.49, 2.92], [8.25, 10.65, 8.07], [4.97, 8.29, 4.99], [13.17, 1.43, 1.02], [2.21, 10.04, 9.49], [11.34, 8.84, 0.96], [6.99, 4.22, 4.84], [8.76, 5.18, 10.14], [13.56, 14.39, 5.17], [6.04, 11.0, 5.23], [12.52, 5.38, 4.98], [11.76, 3.01, 8.11], [5.88, 4.85, 10.6], [9.92, 2.05, 4.55], [11.88, 8.93, 9.23], [12.98, 13.03, 0.83], [6.61, 13.73, 11.61], [10.9, 12.99, 13.6], [6.29, 6.49, 3.16]], "Se": [[10.46, 4.61, 6.53], [14.54, 0.78, 13.68], [4.71, 0.73, 0.17], [3.03, 5.6, 5.18], [8.61, 11.23, 4.92], [14.59, 1.75, 10.11], [6.62, 12.51, 1.24], [0.12, 4.99, 2.98], [8.59, 9.18, 1.21], [6.19, 5.0, 7.24], [1.48, 11.1, 6.42], [14.3, 4.69, 6.96], [0.74, 12.36, 2.91], [9.77, 0.57, 13.76], [4.86, 10.72, 9.31], [3.07, 11.98, 14.36], [2.33, 7.72, 8.22], [3.72, 13.83, 3.71], [0.72, 6.94, 14.61]], "Te": [[8.93, 7.91, 7.19], [11.24, 0.35, 6.77], [3.71, 4.69, 1.23], [4.57, 2.77, 4.4], [9.36, 2.48, 9.57], [8.17, 13.74, 9.12], [13.18, 8.17, 6.66], [5.58, 1.99, 10.7], [13.99, 10.35, 10.45], [5.92, 4.55, 13.4], [10.52, 9.15, 12.11], [6.34, 7.97, 11.32], [10.28, 14.54, 2.96], [12.66, 5.75, 10.07], [13.84, 8.67, 2.87], [12.57, 4.1, 14.69], [2.24, 4.14, 11.99], [4.71, 8.51, 0.28], [8.68, 3.36, 1.91], [12.56, 2.77, 3.85], [0.84, 1.45, 2.47], [9.44, 5.01, 12.86], [14.16, 11.05, 14.09], [10.64, 6.26, 2.33], [7.46, 14.45, 5.45], [2.86, 3.73, 8.09], [2.21, 8.78, 12.03], [10.93, 11.43, 2.06], [10.91, 11.46, 8.28], [1.86, 13.01, 11.01], [4.17, 14.41, 7.86], [0.86, 0.4, 6.72], [11.98, 14.11, 11.18], [7.79, 11.42, 12.64]]}}, "density": {"method": "The volume that VASP's r²SCAN+rVV10 gave after the learned potential's quench.", "known_error": "It was about 4% under the measured density in 32 chalcogenide glasses and films.", "g_per_cm3": 5.47}, "thermal_conductivity": {"method": "Calculated by the harmonic theory of Allen and Feldman, in r²SCAN+rVV10 without spin, by our plane-wave PAW DFT code. That relaxed the cell's atoms again at its volume, to 0.003 eV/Å, and found its force constants by perturbation theory, at 300 eV and Γ. They were interpolated to 4×4×4 wavevectors. The long-ranged forces of the Born charges are left out in this cell, where the filled and empty levels at that k-point, which may be a defect's, lie within 0.5 eV, and the levels there are smeared by 0.05 eV. A mode's diffusivity sums its couplings to the others by the heat flux, and we gave that sum's delta function a Gaussian's standard deviation of 0.3 meV, which is four spacings of the lower half of the modes. The modes have Bose–Einstein statistics, and the structure is frozen at every temperature. Anharmonicity, the long free paths of sound waves, any electrons' heat and a film's interfaces are left out.", "known_error": "It usually reads low, and it failed its check on changes. For about 35 chalcogenide glasses and films at room temperature, it gave a median of about 0.75 of the measured value, and 0.6 to 1.15 for eight in ten. Most bulk selenides read about 0.7, as did Ge₂Sb₂Te₅, the best-measured film, while one laboratory's films and two Te-rich glasses mostly read high. It followed the changes among bulk Ge–Ga–Se glasses, but among like tellurides it did worse than assuming none. Other temperatures are unchecked, and many such glasses soften or crystallise below 600 K.", "at_300_k_w_per_m_k": 0.161, "along_x_y_and_z_at_300_k_w_per_m_k": [0.158, 0.174, 0.152], "by_temperature_w_per_m_k": {"100 K": 0.151, "150 K": 0.157, "200 K": 0.159, "250 K": 0.161, "300 K": 0.161, "400 K": 0.162, "500 K": 0.162, "600 K": 0.162}}, "notes_on_the_results": {"remarks": ["1 of the 6 melts showed Bragg peaks at first, and ended amorphous only when cooled again, faster."]}, "run_times": ["r²SCAN+rVV10 relaxation, perturbation theory and Allen–Feldman sums in our DFT code (100 atoms): 2,490 s on 16 vCPUs (AMD EPYC)."]}